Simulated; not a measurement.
{"formula": "MgCd2O3", "space_group": "Cmc2_1", "property": "Pockels effect", "method": {"name": "r²SCAN perturbation theory for χ⁽²⁾, the Raman tensors, the Born charges and the vibrations at Γ, in a clamped cell at 0 K and at low optical frequency", "program": "The DFT code, with our own scripts for combining those by Veithen, Gonze and Ghosez's formula", "known_error": "In our tests on three crystals whose gaps in r²SCAN are under 1.5 eV, CdSe's r was 0.9 times the measured one, GaAs's 1.4 times, and CuCl's had the wrong sign."}, "notes": ["r is in Voigt's notation, with x, y and z along a, b and c. Symmetry gives the entries that aren't listed, and all change sign in the inverted crystal.", "Each largest value is over all polarisations of the light and directions of the field. The field's sense, which isn't given, is the one that makes r positive, and its parts' signs follow that.", "A field E changes the refractive index n by −n³rE/2.", "The remaining notes are on the crystal's structure and ground state.", "The gap of an oxide of Zn, Cd, In or tetravalent Sn in r²SCAN is often half the real one."], "structure": {"cell": {"a": 10.557, "b": 6.084, "c": 5.445}, "sites": [["Mg", "4a", 0, 0.1609, 0], ["Cd", "8b", 0.1628, 0.3277, 0.4904], ["O", "4a", 0, 0.1365, 0.3602], ["O", "8b", 0.1534, 0.3209, 0.9004]], "relaxed_in": "r²SCAN", "starting_structure": "a calculated one from the Alexandria database"}, "values": {"largest_r_pm_per_V": 4.48, "largest_n3r_pm_per_V": 40.3, "largest_n3r_over_the_permittivity_along_the_field_pm_per_V": 4.07, "of_the_largest_r": {"light_polarised": "along c", "field": "along c", "electrons_part_pm_per_V": 5.25, "ions_part_pm_per_V": -0.77, "clamped_permittivity_along_the_field": 9.92, "vibrations_that_give_most": [{"frequency_cm-1": 195, "part_pm_per_V": -0.72, "kinetic_energy": "44% on Mg, 32% on O and 25% on Cd"}, {"frequency_cm-1": 134, "part_pm_per_V": -0.18, "kinetic_energy": "90% on Cd"}]}, "r_pm_per_V": {"r33": 4.48, "r13": -2.08, "r51": -1.57, "r23": -1.36, "r42": -1.04}, "electrons_parts_pm_per_V": {"r33": 5.25, "r13": -1.42, "r51": -1.39, "r23": -0.95, "r42": -0.94}, "ions_parts_pm_per_V": {"r33": -0.77, "r13": -0.66, "r51": -0.17, "r23": -0.41, "r42": -0.1}, "refractive_indices_for_light_polarised": {"along a": 2.06, "along b": 2.065, "along c": 2.08}}, "ground_state": {"method": "r²SCAN", "program": "dft", "energy_above_hull_meV_per_atom": 85, "magnetic_order": "none"}, "notes_on_the_results": {"notes": ["The electrons' response keeps r²SCAN's own gap, which is about 1.3 eV on its k-mesh, though a mesh can miss the band edges. The cell is clamped, as above its acoustic resonances, so the part that a piezoelectric strain adds is left out.", "The product n³r is largest for about the same light and field as r.", "The ratio of n³r to the clamped permittivity along the field is largest for about the same light and field as r."]}, "run_times": {"this_property": ["r²SCAN DFPT Raman tensors and χ⁽²⁾ with their ground state (12 atoms, 80 k-points, 252-point k-mesh for the density and further k-points of its own for the field's response): 6.5 min on 16 vCPUs (AMD EPYC).", "r²SCAN DFPT Γ-point phonons, permittivity and Born charges with their ground state (12 atoms, 120 k-points, further k-points of its own for the field's response): 1.7 min on 16 vCPUs (AMD EPYC).", "Together these used 2.2 vCPU-hours."]}}